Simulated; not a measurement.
{"formula": "C40H34N4", "space_group": "P-1", "property": "effective masses", "method": {"name": "r²SCAN+rVV10 without spin–orbit coupling or phonons, as the bare bands' conductivity masses, averaged over each edge's carriers at 300 K", "program": "The DFT code and BoltzTraP2 26.3.1", "known_error": "We have no test on crystals of molecules, whose masses depend strongly on the functional, and whose real carriers often hop as small polarons."}, "notes": ["A carrier's mass is the harmonic mean over directions.", "The distance to the next band is the least at one k-point, among the states within 0.1 eV of the edge.", "Values are capped at 50 mₑ. A heavier mass is only rough, and the interpolation's noise can make it far too light."], "caution": "The crystal's structure or ground state is in some doubt; see the notes after the results.", "values": {"electron_mass_mₑ": 1.7, "electron_masses_by_direction_mₑ": {"along b": 0.58, "at 12° from the normal to the bc plane": 49, "at 12° from the normal to the ab plane": "over 50"}, "electron_density_of_states_mass_mₑ": 5.4, "effective_density_of_conduction_states_at_300_K_per_cm3": 3.1e+20, "conduction_bottom_at": "Γ", "distance_to_the_next_conduction_band_eV": 0.14, "hole_mass_mₑ": 2.2, "hole_masses_by_direction_mₑ": {"at 2° from b": 0.9, "along a": 3.8, "normal to the ab plane": "over 50"}, "hole_density_of_states_mass_mₑ": 3.4, "effective_density_of_valence_states_at_300_K_per_cm3": 1.5e+20, "valence_top_at": "Γ", "distance_to_the_next_valence_band_eV": 0.48}, "structure": {"cell": {"a": 8.336, "b": 8.399, "c": 10.329, "alpha": 74.49, "beta": 89.42, "gamma": 88.03}, "sites": [["C", "2i", -0.0021, 0.4373, 0.2643], ["C", "2i", 0.0101, 0.6327, 0.597], ["C", "2i", 0.1025, 0.7665, 0.1181], ["C", "2i", 0.1464, 0.5179, 0.8059], ["C", "2i", 0.1568, 0.6647, 0.532], ["C", "2i", 0.1532, 0.4576, 0.191], ["C", "2i", 0.177, 0.8951, 0.0317], ["C", "2i", 0.1912, 0.6181, 0.1191], ["C", "2i", 0.1954, 0.0232, 0.6587], ["C", "2i", 0.2079, 0.1513, 0.2747], ["C", "2i", 0.2483, 0.3145, 0.1945], ["C", "2i", 0.2652, 0.136, 0.7059], ["C", "2i", 0.2929, 0.5508, 0.7406], ["C", "2i", 0.301, 0.6288, 0.6034], ["C", "2i", 0.3143, 0.8305, 0.9772], ["C", "2i", 0.3299, 0.0479, 0.2587], ["C", "2i", 0.3777, 0.1015, 0.8239], ["C", "2i", 0.4208, 0.9206, 0.8824], ["C", "2i", 0.4413, 0.1468, 0.1649], ["C", "2i", 0.4587, 0.6806, 0.5373], ["H", "2i", -0.0024, 0.7736, 0.1786], ["H", "2i", 0.1005, 0.3382, 0.46], ["H", "2i", 0.1004, 0.1199, 0.3332], ["H", "2i", 0.116, 0.0598, 0.5726], ["H", "2i", 0.1437, 0.4603, 0.9132], ["H", "2i", 0.1414, 0.0238, 0.0105], ["H", "2i", 0.1587, 0.7198, 0.424], ["H", "2i", 0.215, 0.8916, 0.7031], ["H", "2i", 0.242, 0.2669, 0.6584], ["H", "2i", 0.3249, 0.1551, 0.9009], ["H", "2i", 0.3403, 0.9169, 0.3044], ["H", "2i", 0.4035, 0.5205, 0.7977], ["H", "2i", 0.4027, 0.583, 0.013], ["H", "2i", 0.4645, 0.6658, 0.4355], ["H", "2i", 0.4407, 0.3898, 0.4054], ["H", "2i", 0.4772, 0.8112, 0.5302], ["H", "2i", 0.486, 0.1719, 0.7936], ["N", "2i", 0.3203, 0.663, 0.0354], ["N", "2i", 0.3893, 0.3091, 0.1271]], "relaxed_in": "r²SCAN+rVV10", "starting_structure": "a measured one from the Crystallography Open Database"}, "ground_state": {"method": "r²SCAN+rVV10", "program": "dft", "energy_above_hull_meV_per_atom": 186, "magnetic_order": "none"}, "notes_on_the_results": {"notes": ["Electrons, whose edge lies at Γ: 0.58 mₑ along b, 49.3 at 12° from the normal to the bc plane and 120 at 12° from the normal to the ab plane, with a harmonic mean of 1.72. Their density-of-states mass, with all bands and valleys, is 5.35 mₑ. At the edge's own wavevector, the next band lies 0.33 eV higher. Among the states within 0.1 eV of the edge, that vertical distance falls to about 0.14 eV.", "Holes, whose edge lies at Γ: 0.90 mₑ at 2° from b, 3.82 along a and 110 normal to the ab plane, with a harmonic mean of 2.18. Their density-of-states mass, with all bands and valleys, is 3.37 mₑ. At the edge's own wavevector, the next band lies 0.67 eV lower. Among the states within 0.1 eV of the edge, that vertical distance falls to about 0.48 eV.", "The remaining notes are on the crystal's structure and ground state.", "In our tests on crystals of molecules, so narrow a gap in r²SCAN+rVV10 was typically 25 to 40% narrower than HSE06's, which may itself be too narrow."]}, "run_times": {"this_property": ["r²SCAN+rVV10 single point with band energies, 6 runs (78 atoms, 18 k-points): from 11 s (bands at 1 k-point) to 1.8 min (bands at 320 k-points) on 16 vCPUs, summing to 4.6 min.", "BoltzTraP2, band interpolation and Boltzmann transport (78 atoms, 4 bands, 561 irreducible k-points): 4 s on 4 vCPUs (AMD EPYC).", "Together these used 74 vCPU-minutes."]}}